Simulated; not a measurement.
{"formula": "Ir2FeAl", "space_group": "Fm-3m", "property": "magnetic moments under pressure", "method": {"name": "r²SCAN, from cells of slightly less and more volume with the shape and atoms relaxed, at 0 K", "program": "dft", "known_error": "In our tests of r²SCAN on three strongly magnetic metals, the net moment's fall with pressure was within 12% of the measured one in two of them, but three times too small in YFe₂, and in 29 crystals whose d ln m/d ln V was 1 or more, another meta-GGA found no magnetic order in half, and typically differed by a factor of two in the rest."}, "notes": ["The values leave out spin–orbit coupling.", "The remaining notes are on the crystal's structure and ground state.", "r²SCAN puts the magnetic metals Cr, Fe and Co too low in energy beside many of their compounds, so one that has been made can seem unstable, most of all where that element is among its competing phases.", "r²SCAN can give a metal moments that are too large, or that the real one lacks, and can choose the wrong order."], "structure": {"cell": {"a": 6.004}, "sites": [["Ir", "8c", 0.25, 0.25, 0.25], ["Fe", "4a", 0, 0, 0], ["Al", "4b", 0.5, 0.5, 0.5]], "relaxed_in": "r²SCAN", "starting_structure": "a calculated one from the Materials Project"}, "values": {"log_moment_slope_with_log_volume": 0.29, "hydrostatic_bulk_modulus_GPa": 248}, "ground_state": {"method": "r²SCAN", "program": "dft", "energy_above_hull_meV_per_atom": 20, "magnetic_order": "ferromagnetic"}, "notes_on_the_results": {"notes": ["With 2% less and more volume (steps of 0.02 in ln V), and the shape and atoms relaxed, in the same magnetic order, the pressure changes by +5.20 and −4.74 GPa, which is a bulk modulus of 248 GPa.", "The integral of the spin density's size, which is 1.20 μB per atom, changes by −0.54% when squeezed and by +0.60% when stretched, so d ln m/d ln V is 0.29. The net moment changes by −0.018 and +0.020 μB per formula unit.", "The remaining notes are on the crystal's structure and ground state.", "The crystal lies 20 meV per atom above another structure of this formula, one from our own calculations in space group P4/mmm."]}, "run_times": {"this_property": ["r²SCAN relaxation in a fixed cell, 3 runs (4 atoms, 16×16×16 k-mesh, spin-polarised, 1 step): 5 to 7 s each on 16 vCPUs (AMD EPYC), summing to 19 s."]}}